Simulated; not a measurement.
{"formula": "YbPdIn2", "space_group": "Cmcm", "property": "dilute substitutional solute", "of": {"solute": "Si"}, "method": {"name": "r²SCAN supercell, relaxed in a fixed cell and corrected for its strain", "program": "dft", "known_error": "In pure non-magnetic metals, plain r²SCAN missed 22 measured heats of solution by 0.13 eV on average and up to 0.5, 32 changes of volume by 0.6 Å³ and up to 3.8, with transition metals' the worst, and 18 bindings with a vacancy by 0.07 eV and up to 0.2, and all three heats at saturation were 0.3 to 0.7 eV too high; no compound was checked."}, "notes": ["One atom of Si took the place of one of In or Pd or Yb in a supercell of 48 atoms that repeats every 10.3 Å, and the atoms were relaxed in the fixed cell. Each of three unlike sites was calculated.", "The values leave out spin–orbit coupling.", "The remaining notes are on the crystal's structure and ground state.", "r²SCAN binds trivalent Yb too weakly, by about 0.6 eV for each Yb atom beyond its usual error, and divalent YbCl₂ by 0.4, in our tests against measurement. It also puts Yb's filled 4f levels too high, which narrows the gap of a compound of divalent Yb or closes it."], "caution": "The crystal's structure or ground state is in some doubt; see the notes after the results.", "structure": {"cell": {"a": 4.442, "b": 10.342, "c": 7.767}, "sites": [["Yb", "4c", 0, 0.0681, 0.25], ["Pd", "4c", 0, 0.784, 0.25], ["In", "8f", 0, 0.3576, 0.0519]], "relaxed_in": "r²SCAN", "starting_structure": "a calculated one from the Materials Project"}, "values": {"replaces": "In", "heat_of_solution_from_its_element_eV": 0.04, "chemical_potential_of_the_replaced_atom_for_that_heat_from_its_element_eV": -0.42, "heat_of_solution_at_saturation_eV": 0.64, "change_of_volume_Å3_per_solute_atom": -9.4}, "ground_state": {"method": "r²SCAN", "program": "dft", "energy_above_hull_meV_per_atom": 0, "magnetic_order": "none"}, "notes_on_the_results": {"notes": ["Its heat of solution on In is 0.04 eV, counted from Si (space group Fd-3m). That is for the growth of the host that favours the solute most, with a chemical potential, counted from the element at 0 K, of −0.42 eV for In, in equilibrium with solid YbPdIn (structure by analogy). The heat would be 0.33 eV on Pd and 1.37 eV on Yb, in the growth that favours each. So those differences needn't be site preferences. The Si prefers the site of In to that of Pd by 0.68 eV where the host is grown poorest in In, the site of In to that of Pd by 0.08 eV where it is poorest in Pd, and the site of In to that of Pd by 0.17 eV where it is poorest in Yb. At saturation the heat on In is 0.64 eV, with chemical potentials, counted from the elements at 0 K, of −0.39 eV for Si and −0.20 eV for In, in equilibrium with solid YbPdIn₅ from OQMD, solid YbPd₂Si₂ from the Materials Project and solid Yb₂PdSi₃ (structure by analogy). That heat depends on how stable solid YbPdIn₅ and solid Yb₂PdSi₃ really are, for which only a predicted structure was used. The higher the heat at saturation, the less dissolves.", "With the Si on In, relaxing moves the nearest atoms: 3 Pd by 0.22 Å inwards on average; 4 In by between 0.04 Å inwards and 0.09 Å outwards. The Si ends 0.07 Å off the site, and as nearest neighbours has 3 Pd at 2.54 Å, 4 In at 3.04 to 3.29 Å and 3 Yb at 3.19 to 3.24 Å. By the cell's stress and the host's bulk modulus, each atom of Si would shrink the crystal by 9.4 Å³, or 42% of a mean atom's volume. For the fixed cell's strain, 0.01 eV has been taken off its energy there. This state has no moments, and no run started with one on the solute.", "On Pd the Si would change the volume by +1.9 Å³, and has 6 In at 2.83 to 2.87 Å and 3 Yb at 2.96 to 3.15 Å. On Yb it would change the volume by −9.7 Å³, and has 3 Pd at 2.54 to 2.85 Å and 10 In at 3.27 to 3.56 Å.", "No site between the atoms was calculated. Each cell was relaxed again after the Si had been pushed 0.3 Å off its place, so that no symmetry could hold it. That gained no more than 0.02 eV. A lower form may still have been missed. Zero-point motion and the entropy of vibrations are left out.", "The remaining notes are on the crystal's structure and ground state.", "Learned potentials relaxed some other structures of this formula and put them higher, and DFT didn't calculate them, so one may still be lower.", "Spin–orbit coupling takes the ground state's density of states at the Fermi level from 0.73 to 1.71 per eV per atom. So large a change may come from a sharp peak, and is then unreliable."]}, "run_times": {"this_property": ["Choice of a supercell: 3 s on 16 vCPUs (AMD EPYC).", "r²SCAN single point, 9 runs: from 8 s (8 atoms, 864 k-points) to 12 min (48 atoms, 144 k-points) on 16 vCPUs, summing to 31 min.", "r²SCAN relaxation in a fixed cell, 9 runs (48 atoms, 3×3×3 k-mesh): from 71 s (4 steps) to 4.0 min (5 steps) on 16 vCPUs, summing to 23 min.", "Together these used 14 vCPU-hours.", "Its runs, timed or not, include those on the perfect crystal, but not any shared ones behind its elements' energies and its competing phases."]}}